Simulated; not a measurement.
{"formula": "LaPS4", "space_group": "I4_1/acd", "property": "point defect", "of": {"defect": "Mg on La's site", "site": ["La", "8a", 0, 0.25, 0.375]}, "method": {"name": "DD-RSH-CAM supercell at one k-point, with the atoms held where r²SCAN+rVV10 left them after a search in PBEsol, and corrected for its size", "program": "VASP 6.6.1, with our DFT code for the band gap and the permittivities, and pydefect 0.10.1 for the correction", "known_error": "Four deep acceptors' levels were 0.4 to 1.2 eV deeper than measured."}, "notes": ["Charges from +3 to −1 were calculated, in a supercell of 48 atoms whose images lie 11.0 Å apart. There, at one mean-value k-point, away from Γ, VASP relaxed 15 defect structures with PBEsol, and then, with r²SCAN+rVV10, the best at each charge that the defect held. A relaxation stops, often at its first step in the second functional, once it is predicted to gain under 4 meV more in the first or 8 meV in the second, and that gain is counted. One that runs out of steps may have up to 50 meV left. The size correction (after Kumagai and Oba) uses a static permittivity of 9.0 to 10.7 by axis. Of two sites it is on the one that is lowest at a charge of −1, by 0.13 eV in PBEsol. Its other charges were started only there, and on another site its levels may differ.", "VASP then ran DD-RSH-CAM on four of the defect's structures and on the perfect cell, with the atoms held. Those are the states that were stable in r²SCAN or might become so, and the hybrid hasn't tested any other charge. The valence-band top is the perfect cell's highest level, moved by r²SCAN's step from its k-point to the true top, and the gap of 4.1 eV is DD-RSH-CAM's by our DFT code. DD-RSH-CAM's share of exact exchange falls from 100% at short range to 19% at long range, which is the inverse of the crystal's electronic permittivity, and is half way between at 0.4 Å.", "The remaining notes are on the crystal's structure and ground state.", "The gap in r²SCAN+rVV10 is typically 20 to 30% too narrow, by our tests."], "caution": "Some of these results are doubtful; see the notes after them.", "values": {"host_band_gap_eV": 4.1, "stable_charges": [1, -1], "further_charges_may_be_stable": true, "transition_levels": [{"charges": "+1/-1", "above_valence_band_eV": 1.12, "below_conduction_band_eV": 2.98}]}, "structure": {"origin_choice": 2, "cell": {"a": 11.003, "c": 19.516}, "sites": [["La", "8a", 0, 0.25, 0.375], ["La", "8b", 0, 0.25, 0.125], ["P", "16e", 0.0363, 0, 0.25], ["S", "32g", 0.0703, 0.0017, 0.8356], ["S", "32g", 0.095, 0.112, 0.0018]], "relaxed_in": "r²SCAN+rVV10", "starting_structure": "a calculated one from the Materials Project"}, "ground_state": {"method": "r²SCAN+rVV10", "program": "our DFT code", "energy_above_hull_meV_per_atom": 0, "magnetic_order": "none"}, "notes_on_the_results": {"notes": ["As the Fermi level rises through the gap, the defect's charge goes from +1 to −1. (+1/−1) lies 1.12 eV above the valence-band top and 2.98 eV below the conduction-band bottom. It takes more than one electron at once, but there the charge 0 lies 0.03 eV higher, so near that a negative U isn't shown.", "Counting from the valence-band top, the study from r²SCAN+rVV10's energies, in HSE06's gap of 3.5 eV, has (+1/0) unsettled at 0.36 eV; (0/−1) at 1.01 eV. That puts (0/−1) 2.52 eV below HSE06's conduction-band bottom. That study's energy at a charge of 0 isn't plain r²SCAN's, whose self-interaction tends to spread a carrier. The trapped hole's energy is taken from its orbital, as calculated in the same structure without that carrier.", "At a charge of −1, it has 6 S at 2.63 to 2.81 Å, where La had 8 S at 2.94 to 3.09 Å (of which 2 S are now 3.80 to 3.84 Å away), and lies 0.5 Å off the site. At a charge of +1, it has 5 S at 2.51 to 2.72 Å, where La had 8 S at 2.94 to 3.09 Å (of which 3 S are now 3.17 to 3.96 Å away), and lies 1.1 Å off the site, and one S atom has moved 1.1 Å towards the defect's site.", "With self-interaction taken out, the study in r²SCAN traps a hole 1.01 eV from the valence-band top, at a charge of 0. Methods can differ by half an eV or more on such a carrier, even on one structure.", "Much of the conduction-band bottom lies on La, whose 4f levels r²SCAN+rVV10 misplaces, so the defect's levels are less sure than usual.", "Places off the site weren't searched at a charge of −1, and so small an ion may lie lower at one. This Mg has no valence electron left to give once the defect's charge is −1, so at +1 the further holes are on the host's atoms, some of which may have formed a new bond. Only the nearest neighbours are listed, so longer bonds may be left out.", "The remaining notes are on the crystal's structure and ground state.", "Learned potentials relaxed some other structures of this formula and put them higher, and DFT didn't calculate them, so one may still be lower."]}, "run_times": {"this_property": ["Our DFT code, r²SCAN DFPT permittivity and Born charges with their ground state (48 atoms, 16 k-points, further k-points of its own for the field's response): 52 s on 16 vCPUs (AMD EPYC).", "Our DFT code, RPA@r²SCAN dielectric matrix at one q-point with its ground state (48 atoms, 1 k-point, 4,928 empty bands, 100 eV screening cutoff): 8.4 min on 16 vCPUs (AMD EPYC).", "Our DFT code, DD-RSH-CAM single point (48 atoms, 9 k-points): 2.8 min on 32 vCPUs (Intel Xeon).", "Our DFT code, DD-RSH-CAM's screened stand-in single point with band energies (48 atoms, 9 k-points, bands at 2 k-points): 5.1 min on 32 vCPUs (AMD EPYC).", "Our DFT code, r²SCAN single point (48 atoms, 2×2×2 k-mesh): 24 s on 4 vCPUs (AMD EPYC).", "Our DFT code, r²SCAN single point (48 atoms, 32 k-points): 17 s on 16 vCPUs (AMD EPYC).", "Our DFT code, r²SCAN single point with band energies, 4 runs (48 atoms): from 15 s (2×2×2 k-mesh, bands at 11 k-points) to 32 s (2×2×2 k-mesh, bands at 32 k-points) on 16 vCPUs (AMD EPYC), summing to 81 s.", "Our DFT code, HSE06 single point with band energies (48 atoms, 9 k-points, bands at 2 k-points): 6.1 min on 32 vCPUs (AMD EPYC).", "Our DFT code, r²SCAN DFPT Γ-point phonons, permittivity and Born charges with their ground state (48 atoms, 16 k-points, further k-points of its own for the field's response): 2.8 min on 16 vCPUs (AMD EPYC).", "pydefect, finite-size charge corrections, 28 runs: 2 to 3 s each on 4 vCPUs (AMD EPYC), summing to 61 s.", "Its runs, timed or not, include those on the perfect crystal, and the semilocal search for the defect's structures."]}}